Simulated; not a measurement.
{"formula": "HgAl2S4", "space_group": "I-4", "property": "dielectric response", "method": {"name": "r²SCAN perturbation theory, at 0 K", "program": "dft", "known_error": "In our tests against measurements, in r²SCAN, electronic permittivities of main-group and closed-shell compounds were typically 4% too high (65 crystals), and static ones under 20 were 4% off (85, mostly measured at room temperature)."}, "notes": ["The indices and the reflectance, at normal incidence, hold well below the gap and above the vibrations, and the polarisability is by Clausius and Mossotti's relation. A single permittivity is a mean over directions, and the single index and the reflectance follow from the mean electronic permittivity. The principal indices are listed lowest first, and the birefringence is their spread.", "Tensors have x along a and y in the plane of a and b, and a Born tensor is that of the atom at its site's listed position, with a row for each direction of the field. An element's sites are numbered in the structure's order.", "The listed frequencies are harmonic, at Γ and transverse, with each degenerate set given once. Stability away from Γ wasn't calculated.", "The static permittivity is for a cell that keeps its shape, so it leaves out any part from a piezoelectric strain.", "The values leave out spin–orbit coupling.", "The remaining notes are on the crystal's structure and ground state.", "The gap in r²SCAN is typically 20 to 30% too narrow, by our tests."], "values": {"static_permittivity": 9.94, "electronic_permittivity": 5.26, "ionic_permittivity": 4.68, "refractive_index": 2.29, "principal_refractive_indices": [2.235, 2.323, 2.323], "birefringence": 0.088, "reflectance_below_the_gap": 0.154, "electronic_polarisability_Å3_per_formula_unit": 22.3, "static_permittivity_tensor": [[10.3, 0, 0], [0, 10.3, 0], [0, 0, 9.29]], "electronic_permittivity_tensor": [[5.4, 0, 0], [0, 5.4, 0], [0, 0, 5.0]], "born_charges_e": [{"site": "Hg", "mean": 2.45, "tensor": [[2.62, -0.18, 0], [0.18, 2.62, 0], [0, 0, 2.11]]}, {"site": "Al1", "mean": 2.64, "tensor": [[2.89, 0.35, 0], [-0.35, 2.89, 0], [0, 0, 2.15]]}, {"site": "Al2", "mean": 2.59, "tensor": [[2.33, 0.29, 0], [-0.29, 2.33, 0], [0, 0, 3.11]]}, {"site": "S", "mean": -1.92, "tensor": [[-2.04, -0.54, -0.57], [-0.31, -1.88, 0.26], [-0.51, 0.44, -1.84]]}], "infrared_active_frequencies_cm-1": [62, 66, 177, 197, 242, 274, 398, 417, 447, 452], "permittivity_that_each_adds": [0.54, 1.79, 0.07, 0.25, 0.35, 0.18, 0.27, 0.63, 0.41, 0.19], "other_optical_frequencies_cm-1": [213, 301, 373], "highest_polar_longitudinal_frequency_cm-1": 494}, "structure": {"cell": {"a": 5.581, "c": 10.233}, "sites": [["Hg", "2a", 0, 0, 0], ["Al", "2b", 0, 0, 0.5], ["Al", "2c", 0, 0.5, 0.25], ["S", "8g", 0.2331, 0.2199, 0.6352]], "relaxed_in": "r²SCAN", "starting_structure": "a measured one from the Crystallography Open Database"}, "ground_state": {"method": "r²SCAN", "program": "dft", "energy_above_hull_meV_per_atom": 0, "magnetic_order": "none"}, "notes_on_the_results": {"notes": ["Of the 4.68 that the ions add to the mean permittivity, 1.79 comes from the vibration at 66 cm⁻¹ (kinetic energy 45% S, 39% Hg and 16% Al), 0.63 from that at 417 cm⁻¹ (64% Al and 36% S) and 0.54 from that at 62 cm⁻¹ (44% Hg, 33% S and 23% Al). The polar vibrations' mean frequency, weighted by what each adds and taken over inverse squares, is 90 cm⁻¹.", "The lowest optical vibration's kinetic energy is 44% Hg, 33% S and 23% Al, and the highest one's 57% Al and 43% S."]}, "run_times": {"this_property": ["r²SCAN DFPT Γ-point phonons, permittivity and Born charges with their ground state (7 atoms, 5×5×5 k-mesh, further k-points of its own for the field's response): 21 s on 16 vCPUs (AMD EPYC)."]}}